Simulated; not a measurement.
{"formula": "Nb3Co5", "space_group": "Cmmm", "property": "magnetocrystalline anisotropy and orbital moments", "method": {"name": "r²SCAN with spin–orbit coupling, in the projected form, by second variation, summed by tetrahedra, without the spins' canting", "program": "dft", "known_error": "On 20 ferromagnetic metals in our tests, given their measured structures and orders, it had the measured easy direction for 16 and the anisotropy constant within a factor of two for 10, but another order can reverse its sign. r²SCAN has no unique form for spins that can tilt. On 60 random magnets with small cells, in the DFT code but with smearing, older PAW data and coarser k-meshes, the spin–orbit part in its multicollinear form, which we trust less, differed from the projected form's by a median of 21%, and had the other sign for 6."}, "notes": ["The anisotropy is for 0 K, and includes the dipolar energy. We haven't tested the orbital moments against measurements.", "The remaining notes are on the crystal's structure and ground state.", "r²SCAN puts the magnetic metals Cr, Fe and Co too low in energy beside many of their compounds, so one that has been made can seem unstable, most of all where that element is among its competing phases.", "r²SCAN can give a metal moments that are too large, or that the real one lacks, and can choose the wrong order."], "caution": "Some of these results are doubtful; see the notes after them.", "structure": {"cell": {"a": 6.392, "b": 7.974, "c": 4.251}, "sites": [["Nb", "2a", 0, 0, 0], ["Nb", "4j", 0, 0.2905, 0.5], ["Co", "2b", 0.5, 0, 0], ["Co", "4e", 0.25, 0.25, 0], ["Co", "4h", 0.2084, 0, 0.5]], "relaxed_in": "r²SCAN", "starting_structure": "a guess, made by putting other elements into a known structure and scaling its cell"}, "values": {"anisotropy_constant_MJ_per_m3": 0.098, "anisotropy_energy_meV_per_magnetic_atom": 0.013, "easy_axis": "b", "hard_axis": "a", "direction_is_clear_of_the_k_point_error": false, "spin_magnetisation_T": 0.52, "orbital_moments_μB": {"spins along b": {"Nb1": -0.003, "Co1": 0.069, "Co2": 0.057, "Co3": 0.03}, "spins along c": {"Nb1": 0.004, "Co1": 0.067, "Co2": 0.055, "Co3": 0.043}}}, "ground_state": {"method": "r²SCAN", "program": "dft", "energy_above_hull_meV_per_atom": 65, "magnetic_order": "ferrimagnetic", "kind_of_order_is_decided_in_this_method": false}, "notes_on_the_results": {"notes": ["In the calculated order, spins are parallel out to 2.55 Å, and opposed in all of the Co3–Co3 pairs at 2.66 Å and in half of the Co1–Co3 pairs at 2.83 Å. An element's sites are numbered as they come in the structure. The real crystal's pattern can be another.", "Spin–orbit coupling is added to the collinear state by second variation. In r²SCAN the spin moments within atomic spheres are Nb1 0.04; Co1 1.78; Co2 1.66; Co3 1.02 and −0.95 μB.", "The easiest direction comes out as b. Spins along c cost 0.0133 meV per magnetic atom more, and along a, the hardest, 0.0305. The barrier between the first two is K = 0.098 MJ/m³, to within about 0.065 from the k-points and how they are summed. K is too near its error, so which direction is easier isn't settled.", "In meV per magnetic atom, the energy along c less that along b is made of −0.0017 from spin–orbit coupling in second variation with smearing, +0.0038 from removing the smearing and +0.0112 from the dipolar fields between the atoms (without a sample's shape). Half the change in each element's spin–orbit energy is Nb +0.0144, Co −0.0147. That splits what two elements cause together equally between them, and would add up to the first part if second order were exact. The shares leave out what removing the smearing adds, so they are at best a rough guide to which element causes the anisotropy.", "Orbital moments are means over a site's atoms, projected on orthogonalised (Löwdin) atomic orbitals, in second variation, and positive where parallel to the atom's spin.", "The anisotropy field 2|K|/M would be 0.47 T and the hardness 0.67, but no field, magnetic hardness or energy product is given as a value, since K's sign isn't settled.", "The elements' parts nearly cancel, so second variation may be far off a self-consistent result.", "The dipolar part is summed over the spin density of the run without spin–orbit coupling. It leaves out each atom's field on itself, taking an atom to be all the points that lie nearest to it. With touching spheres as the atoms, it would be +0.0109 meV per magnetic atom, in place of +0.0112.", "In its projected form, r²SCAN sees the spin density only along the direction that is being tested, so a tilt of the spins away from that direction has no exchange field. Symmetry lets the spins cant when they lie along some of these directions. The projected form leaves out the energy of that canting, which can exceed the whole anisotropy, and reverse its sign.", "The finest k-mesh has 3,456 points. The directions' energies are summed on it by tetrahedra, which have no smearing but converge more slowly with the k-mesh. The density, the spin and orbital moments and the elements' shares have a Gaussian smearing of 0.1 eV. The PAW data and the cutoff, of 561 eV, are the defaults of the DFT code.", "The remaining notes are on the crystal's structure and ground state.", "The crystal's relaxation moved far from the starting structure.", "The magnetic order is undecided, since the lowest states are too close to rank with confidence.", "In its magnetic order, a distortion shifts atoms by up to 0.04 Å, which is averaged out in the structure that is given."]}, "run_times": {"this_property": ["r²SCAN single point (8 atoms, 432 k-points, spin-polarised): 2.1 min on 4 vCPUs (Intel Xeon).", "NumPy and SciPy, dipolar sum over the spin density: 9 s on 4 vCPUs (Intel Xeon).", "r²SCAN single point with force-theorem magnetic anisotropy, continued from the converged state (8 atoms, 432 k-points, 3,456-point k-mesh for the non-self-consistent bands, spin-polarised): 16 min on 4 vCPUs (Intel Xeon).", "Together these used 75 vCPU-minutes."]}}